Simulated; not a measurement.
{"formula": "Tb2Re3Si5", "space_group": "P4/mnc", "property": "plasma frequency and Fermi velocity", "method": {"name": "r²SCAN", "program": "Our DFT code and BoltzTraP2 26.3.1", "known_error": "In our tests on 28 metals, its plasma frequencies missed the measured ones by 13% in the median and were mostly too high, most of all in the magnets Fe and FeSn, at 1.7 and 2.6 times the measured."}, "notes": ["BoltzTraP2 interpolated the bands from 100 irreducible k-points. The sums over the Fermi surface are at 300 K, without spin–orbit coupling. The plasma frequency is Drude's, unscreened. All electrons are taken to have one mean free path λ, which isn't calculated. Correlations that make electrons heavier are left out.", "The remaining notes are on the crystal's structure and ground state.", "Tb is calculated as trivalent, with its 4f electrons held in the core, so their moment and levels are left out. Its PAW file is pslibrary's, regenerated with an added f projector that was set by agreement with VASP.", "The ground state's values with spin–orbit coupling are our DFT code's without it, plus the changes that VASP finds in r²SCAN, since our DFT code can't add it with our PAW files that hold 4f electrons in the core."], "structure": {"cell": {"a": 10.951, "c": 5.527}, "sites": [["Tb", "8h", 0.0781, 0.2376, 0], ["Re", "4d", 0, 0.5, 0.25], ["Re", "8h", 0.3525, 0.6244, 0], ["Si", "4e", 0, 0, 0.249], ["Si", "8g", 0.172, 0.672, 0.25], ["Si", "8h", 0.1856, 0.4741, 0]], "relaxed_in": "r²SCAN", "starting_structure": "a calculated one from the Materials Project"}, "values": {"plasma_frequency_eV": 1.96, "rms_fermi_velocity_1e5_m_per_s": 2.62, "resistivity_times_mean_free_path_1e-16_ohm_m2": 36.5, "lowest_plasma_frequency_eV": 1.21, "highest_plasma_frequency_eV": 2.93, "resistivity_times_mean_free_path_along_best_axis_1e-16_ohm_m2": 17.6, "resistivity_times_mean_free_path_along_worst_axis_1e-16_ohm_m2": 79.0}, "ground_state": {"method": "r²SCAN", "program": "our DFT code", "energy_above_hull_meV_per_atom": 0, "magnetic_order_without_4f_moments": "none"}, "notes_on_the_results": {"notes": ["The plasma frequency is 1.21 eV in the ab plane and 2.93 along c, with a root mean square of 1.96. On their own k-mesh, these sums have 0.35 states per eV and atom at the Fermi level.", "The resistivity times λ is 79.0 × 10⁻¹⁶ Ω m² in the ab plane and 17.6 along c, with a harmonic mean of 36.5."]}, "run_times": {"this_property": ["Our DFT code, r²SCAN single point with band energies, 5 runs (40 atoms, 72 k-points): from 24 s (bands at 42 k-points) to 2.0 min (bands at 320 k-points) on 16 vCPUs (AMD EPYC), summing to 5.4 min.", "BoltzTraP2, band interpolation and Boltzmann transport, 3 runs (40 atoms, 12 bands): from 2 s (42 irreducible k-points) to 3 s (100 irreducible k-points) on 4 vCPUs (AMD EPYC), summing to 8 s.", "Together these used 87 vCPU-minutes."]}}